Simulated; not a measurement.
{"formula": "Y3IrS2", "space_group": "I4/mmm", "property": "orbital make-up of the electronic states", "method": {"name": "r²SCAN, with Löwdin's projections of the states", "program": "our DFT code", "known_error": "In our tests on 61 crystals, our DFT code and VASP agreed within 0.05 eV on a centre and 1 point on a share nine times in ten, but another choice of orbitals often changes a share by 10 to 60% of itself, and typically moves a centre by 0.1 eV, or by 0.3 for an early metal's d and 0.7 for a metal's p."}, "notes": ["Our DFT code projects the states on free atoms' orbitals, made orthogonal by Löwdin's method, and our own script averages over energy, so counts and shares are approximate.", "A shell's centre is the mean energy of the middle 80% of its filled states, over all its element's atoms, and its marks are the means around their 10% and 90% points. Its count includes its share of the bonds, so a formally empty shell has one too.", "Energies are from the Fermi level, and states are counted down to −12 eV, or −17 for Y 4d and S 3p. A shell may have gaps between its marks, so its centre is a mean and needn't be a level. Weight in a distant band can pull a mark far out, and the centre too.", "Densities of states are of both spins, and are converged to about 5%, except beside narrow peaks and in dips. Those at the Fermi level are averaged over about 0.1 eV, so beside a steep edge they take in its tail.", "The rest of the states lies in shells that aren't named, such as most elements' outer s, or in no orbital, as between the atoms. Most metals' empty p shells aren't projected on, so their neighbours' counts and shares take in part of that weight.", "The d shell of Y is wide enough to take in part of the neighbours' states, so its weight in the filled states and at the Fermi level can be too high.", "These states are calculated without spin–orbit coupling, which would split Ir 5d."], "values": {"filled_shells": {"Y 4d": {"electrons_per_atom": 2.0, "centre_eV": -3.47, "lower_mark_eV": null, "upper_mark_eV": -0.3}, "Ir 5d": {"electrons_per_atom": 8.2, "centre_eV": -2.66, "lower_mark_eV": -3.4, "upper_mark_eV": -1.8}, "S 3p": {"electrons_per_atom": 4.7, "centre_eV": -5.05, "lower_mark_eV": -6.1, "upper_mark_eV": -3.8}}, "states_at_the_fermi_level_per_eV_per_atom": 0.63, "mean_states_per_eV_per_atom_in_ranges_from_the_fermi_level": {"−1.5 to 0 eV": 0.24, "−0.3 to 0 eV": 0.51, "0 to 0.3 eV": 0.67, "0 to 1.5 eV": 0.55}, "shares_at_the_fermi_level_percent": {"Y 4d": 69, "Ir 5d": 7, "S 3p": 4, "the rest": 21}, "states_at_the_fermi_level_per_eV_per_atom_of_its_element": {"Y 4d": 0.87, "Ir 5d": 0.25, "S 3p": 0.069}}, "structure": {"cell": {"a": 3.978, "c": 16.925}, "sites": [["Y", "2a", 0, 0, 0], ["Y", "4e", 0, 0, 0.3411], ["Ir", "2b", 0, 0, 0.5], ["S", "4e", 0, 0, 0.1743]], "relaxed_in": "r²SCAN", "starting_structure": "a calculated one from the Alexandria database"}, "ground_state": {"method": "r²SCAN", "program": "our DFT code", "energy_above_hull_meV_per_atom": 55, "magnetic_order": "none"}, "notes_on_the_results": {"notes": ["Part of Y 4d lies far down, among the s bands, which pull its lower mark down to −8.7 eV, so that isn't given as a value.", "Within 1.5 eV of the Fermi level the density of states, per eV and atom and averaged over about 0.1 eV, is highest (0.68) at +0.10 eV. Within 1.5 eV of the Fermi level it is lowest (0.029) at −1.15 eV."]}, "run_times": {"this_property": ["Our DFT code, r²SCAN single point with density of states (6 atoms, 9×9×9 k-mesh, 17×17×17 k-mesh for the density of states): 13 s on 16 vCPUs (AMD EPYC)."]}}